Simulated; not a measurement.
{"formula": "Sc3ZrSb4", "space_group": "Cmmm", "property": "Mössbauer parameters", "of": {"nucleus": "121Sb"}, "method": {"name": "r²SCAN+rVV10", "program": "dft", "known_error": "In our tests its isomer shifts missed 16 measured ones by 0.5 mm/s on average, and its quadrupole couplings missed 83 measured ones of various elements, three of them Sb's, by 10% in the median."}, "notes": ["The parameters are for atoms at rest. Velocities are for the γ ray of 37.13 keV. The coupling is eQVzz, for the ground level's tabulated quadrupole moment Q of −543 mb (Stone, IAEA, INDC(NDS)-0833, 2021). A site's number counts its element's sites in the structure's order.", "The isomer shift is against InSb, from the density at the nucleus by a straight line that is fitted to the measured shifts of 16 sites. In our tests that line put InSb itself at +0.47 mm/s, and not at zero. How well it ranks similar crystals hasn't been tested.", "Spin–orbit coupling is left out, which can move the gradients at and beside Sb. In our tests it moved some heavy elements' by next to nothing, and Bi's in Bi₂Se₃ by over half."], "caution": "Some of these results are doubtful; see the notes after them.", "values": {"sites": {"Sb1": {"isomer_shift_mm_per_s": 1.42, "quadrupole_coupling_mm_per_s": -0.14, "Vzz_1e21_V_per_m2": 0.33, "asymmetry": 0.58, "Vzz_axis": "along c"}, "Sb2": {"isomer_shift_mm_per_s": 1.42, "quadrupole_coupling_mm_per_s": -0.1, "Vzz_1e21_V_per_m2": 0.23, "asymmetry": 0.8, "Vzz_axis": "along b (along its bonds to Sc and Zr)"}}, "mean_isomer_shift_mm_per_s": 1.42}, "structure": {"cell": {"a": 8.275, "b": 11.688, "c": 4.126}, "sites": [["Sc", "2a", 0, 0, 0], ["Sc", "4f", 0.25, 0.25, 0.5], ["Zr", "2b", 0.5, 0, 0], ["Sb", "4h", 0.2491, 0, 0.5], ["Sb", "4i", 0, 0.2495, 0]], "relaxed_in": "r²SCAN+rVV10", "starting_structure": "a calculated one from the Alexandria database"}, "ground_state": {"method": "r²SCAN+rVV10", "program": "dft", "energy_above_hull_meV_per_atom": 18, "magnetic_order": "none"}, "notes_on_the_results": {"notes": ["At Sb1, a coarser mesh of k-points changes the quadrupole coupling by 0.02 mm/s.", "At Sb2, a coarser mesh of k-points changes the quadrupole coupling by 0.01 mm/s.", "By Löwdin's projections, Sb1's valence shell holds 1.58 s and 3.99 p electrons, of which the p orbital along the axis of Vzz holds 1.32 electrons, and the two across it 1.33 each on average; Sb2's valence shell holds 1.59 s and 4.05 p electrons, of which the p orbital along the axis of Vzz holds 1.34 electrons, and the two across it 1.35 each on average. These counts move charge from anions to cations, so they compare only between sites with like neighbours, and to about 0.03 electron. In our tests an imbalance of under 0.2 electron followed the gradient poorly. In a few test crystals an s electron was worth about −19 mm/s of shift, and a p electron +1."]}, "run_times": {"this_property": ["r²SCAN+rVV10 single point with electric field gradients, 2 runs (8 atoms): 12 s (960 k-points) and 21 s (2,000 k-points) on 16 vCPUs (AMD EPYC).", "r²SCAN+rVV10 single point (8 atoms, 432 k-points): 29 s on 4 vCPUs (AMD EPYC).", "Together these used 11 vCPU-minutes."]}}